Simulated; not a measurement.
{"formula": "Sr2NbO4", "space_group": "I4/mmm", "property": "phonon-limited electrical resistivity", "method": {"name": "An attempt at harmonic phonons and their coupling to the electrons by linear response in r²SCAN, without spin–orbit coupling", "program": "dft", "known_error": "In our tests, several metals that have been made had an imaginary phonon in PBEsol, and of the 48 that didn't, three had one in r²SCAN."}, "notes": ["The run wasn't on the structure given, but on the one to which it relaxes again in r²SCAN without moments.", "The remaining notes are on the crystal's structure and ground state.", "Without a U, r²SCAN can turn an insulating oxide or halide with moments into a metal.", "r²SCAN can give a metal moments that are too large, or that the real one lacks, and can choose the wrong order."], "values": {"resistivity_300K_microohm_cm": null}, "structure": {"cell": {"a": 4.006, "c": 12.738}, "sites": [["Sr", "4e", 0, 0, 0.3532], ["Nb", "2a", 0, 0, 0], ["O", "4c", 0, 0.5, 0], ["O", "4e", 0, 0, 0.1635]], "relaxed_in": "r²SCAN", "starting_structure": "a calculated one from the Alexandria database"}, "ground_state": {"method": "r²SCAN", "program": "dft", "energy_above_hull_meV_per_atom": 28, "magnetic_order": "antiferromagnetic"}, "notes_on_the_results": {"notes": ["No value is given. The ground state has moments, which a run in PBEsol didn't keep, and this calculation is of the crystal without them.", "In r²SCAN it has an imaginary harmonic phonon, of 4.9i meV at q = (0.5, 0.5, 0) in the reciprocal axes of the cell that is given. The crystal may distort, or be held by its atoms' own motion, or the functional may be wrong. A mode this small can also come from too few k-points. In that phonon, O has 93% of the atoms' mean square displacement. That displacement is 76% in the plane of a and b and 24% along c. Of the mean square motion between O and its nearest neighbours (Nb), nearly all is across the bonds."]}, "run_times": {"this_property": ["r²SCAN single point, 2 runs (7 atoms): 6 s (100 k-points) and 20 s (864 k-points) on 4 vCPUs (Intel Xeon).", "r²SCAN relaxation (7 atoms, 400 k-points, 6 steps): 24 s on 4 vCPUs (Intel Xeon).", "r²SCAN relaxation (7 atoms, 864 k-points, 6 steps): 11 s on 16 vCPUs (Intel Xeon).", "r²SCAN DFPT electron–phonon coupling with its ground state, Boltzmann resistivity and Eliashberg equations, stopped early after an imaginary phonon (7 atoms, 432 k-points, 16-point q-mesh): 95 s on 60 vCPUs (Intel Xeon).", "Together these used 1.7 vCPU-hours."]}}